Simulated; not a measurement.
{"formula": "CoCr(PO4)2", "space_group": "P2_1/m", "property": "Bader charges", "method": {"name": "r²SCAN+U (U = 2.3 eV on Co and 1 eV on Cr), with Bader's analysis of the density", "program": "our DFT code", "known_error": "In our tests on over 100 crystals, our DFT code's and VASP's mean charges of an element differed by 0.01 e in the median, and by about 0.3 e at most, in perchlorates, where our DFT code's match a calculation with all the electrons."}, "notes": ["Sites are numbered by element in the order of the structure's list, and are given only where an element's atoms differ by 0.05 e or more.", "A Bader charge is not an oxidation state: in a salt it's usually smaller, and in an alloy it also counts how the atoms share the space.", "Our own script averages the atoms' charges, and gives any maximum of the density on a bond between two like atoms of a non-metal or metalloid to those atoms.", "The remaining notes are on the crystal's structure and ground state.", "In our tests on oxides, the gap in r²SCAN with a U missed measured ones by 0.5 eV on average, and was about as often too wide as too narrow.", "r²SCAN+U can choose the wrong magnetic order, or give one to a crystal that really has none."], "caution": "The crystal's structure or ground state is in some doubt; see the notes after the results.", "structure": {"cell": {"a": 4.75, "b": 5.713, "c": 9.666, "beta": 92}, "sites": [["Co", "2e", 0.0478, 0.25, 0.2317], ["Cr", "2e", 0.4454, 0.25, 0.7301], ["P", "2e", 0.6157, 0.25, 0.4118], ["P", "2e", 0.8881, 0.25, 0.9088], ["O", "2e", 0.1996, 0.25, 0.8849], ["O", "2e", 0.2976, 0.25, 0.3824], ["O", "2e", 0.6752, 0.25, 0.566], ["O", "2e", 0.8422, 0.25, 0.0647], ["O", "4f", 0.2406, 0.5392, 0.6617], ["O", "4f", 0.2736, 0.5427, 0.1637]], "relaxed_in": "r²SCAN+U (U = 2.3 eV on Co and 1 eV on Cr)", "starting_structure": "a calculated one from the Alexandria database"}, "values": {"mean_charges_e": {"Co": 1.83, "Cr": 1.98, "P": 3.87, "O": -1.44}, "charges_of_unlike_sites_e": {"O1": -1.48, "O2": -1.41, "O3": -1.48, "O4": -1.41, "O5": -1.45, "O6": -1.44}, "mean_basin_volumes_Å3": {"Co": 8.0, "Cr": 7.9, "P": 2.7, "O": 13.7}}, "ground_state": {"method": "r²SCAN+U", "program": "our DFT code", "energy_above_hull_meV_per_atom": 36, "magnetic_order": "ferrimagnetic", "kind_of_order_is_decided_in_this_method": false}, "notes_on_the_results": {"notes": ["The remaining notes are on the crystal's structure and ground state.", "The magnetic order is undecided, since the lowest states are too close to rank with confidence.", "The gap depends on the order: in r²SCAN+U and on the same k-points, another state, with opposed spins and no net moment, has a gap that is 0.14 eV wider."]}, "run_times": {"this_property": ["Our DFT code, r²SCAN+U single point with Bader charges (24 atoms, 168 k-points, spin-polarised): 65 s on 16 vCPUs (AMD EPYC)."]}}